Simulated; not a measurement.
{"formula": "Hf4CuP", "space_group": "P4/mcc", "property": "relaxed structure and formation energy", "method": {"name": "r²SCAN", "program": "dft", "known_error": "On alloys and other crystals with few anions or none in our tests, it missed measured formation enthalpies by 0.05 eV per atom and volumes by 1.5% on average. Its competing phases and elements may have used one too. Put on one zero, their energies agreed within 0.13 meV per atom in nine of ten, but about one magnetic run in fifty ended in another state."}, "notes": ["A learned potential took the relaxation's first steps, and DFT finished it. No distortion of lower symmetry was looked for, except any that an order of spins or orbitals brings, so the crystal may be unstable against one.", "The values with spin–orbit coupling rest on a further run, with no atom moved. All the others leave it out.", "The hull is built from a list of measured and predicted phases of these elements, in the same method. Most of those were relaxed by a learned potential and then loosely by DFT, which in a few left the potential's cell as it was.", "In our tests the cohesive energies of 22 transition metals missed by 0.4 eV per atom on average, and a compound carries its elements' errors in proportion.", "The states at the Fermi level are averaged over about 0.1 eV.", "Our list of phases has no other structure of this formula, so none was compared."], "values": {"formation_energy_eV_per_atom": -0.572, "energy_above_hull_meV_per_atom": 60, "cohesive_energy_eV_per_atom": 6.03, "band_gap_eV": 0.0, "states_at_fermi_level_per_eV_per_atom": 0.79, "unenhanced_sommerfeld_coefficient_mJ_per_K2_per_mol_of_atoms": 1.86, "density_g_per_cm3": 12.39, "volume_Å3_per_atom": 18.06, "magnetic_order": "none", "formation_energy_with_spin_orbit_eV_per_atom": -0.574, "band_gap_with_spin_orbit_eV": 0.0, "states_at_fermi_level_with_spin_orbit_per_eV_per_atom": 0.8, "dimensions_of_bonding": 3, "is_polar": false, "nearest_neighbours_Å": {"Cu–Cu": 2.61, "P–P": 2.61, "Hf–P": 2.74}, "neighbours": {"Hf": "2 P at 2.74 Å, 2 Cu at 2.77 Å and 11 Hf at 2.86 to 3.46 Å", "Cu": "2 Cu at 2.61 Å and 8 Hf at 2.77 Å", "P": "2 P at 2.61 Å and 8 Hf at 2.74 Å"}, "lowest_mixture_of_other_formulas": [{"formula": "Hf3P", "space_group": "P4_2/n", "share_of_atoms": 0.667, "formation_energy_eV_per_atom": -0.86, "structure_is_from": "the Materials Project"}, {"formula": "Hf7Cu10", "space_group": "Cmce", "share_of_atoms": 0.218, "formation_energy_eV_per_atom": -0.19, "structure_is_from": "the Materials Project"}, {"formula": "Hf2Cu", "space_group": "I4/mmm", "share_of_atoms": 0.115, "formation_energy_eV_per_atom": -0.153, "structure_is_from": "the Materials Project"}], "energy_above_that_mixture_meV_per_atom": 60}, "structure": {"cell": {"a": 6.44, "c": 5.225}, "sites": [["Hf", "8m", 0.159, 0.345, 0], ["Cu", "2a", 0, 0, 0.25], ["P", "2c", 0.5, 0.5, 0.25]], "relaxed_in": "r²SCAN", "before_relaxation": {"source": "a calculated one from the Materials Project", "space_group": "P4/mcc", "cell": {"a": 6.488, "c": 5.216}, "sites": [["Hf", "8m", 0.1589, 0.3463, 0], ["Cu", "2a", 0, 0, 0.25], ["P", "2c", 0.5, 0.5, 0.25]]}}, "notes_on_the_results": {"notes": ["The formation energy is relative to hcp Hf, fcc Cu and black P (measured enthalpies start from red P or else from white P, which lies higher).", "The relaxed crystal is itself among the listed phases, one from the Materials Project, and the Materials Project or the COD lists a sample in its space group.", "No lower state came from starting with parallel or opposed spins."]}, "run_times": {"relaxation_and_ground_state": ["r²SCAN single point, 14 runs (12 atoms): from 10 s (48 k-points, spin-polarised) to 59 s (144 k-points, spin-polarised, light settings) on 4 vCPUs, summing to 5.5 min.", "r²SCAN single point, 4 runs (24 atoms, 72 k-points, spin-polarised, light settings): 16 to 24 s each on 16 vCPUs (AMD EPYC), summing to 82 s.", "r²SCAN relaxation, 2 runs (12 atoms): 9 s (160 k-points, 5 steps) and 13 s (384 k-points, 4 steps) on 16 vCPUs (AMD EPYC).", "r²SCAN single point with band energies (12 atoms, 200 k-points, bands at 118 k-points): 11 s on 16 vCPUs (AMD EPYC).", "r²SCAN single point with density of states (12 atoms, 108 k-points, 864-point k-mesh for the density of states): 11 s on 16 vCPUs (AMD EPYC).", "r²SCAN+SOC single point with density of states (12 atoms, 108 k-points, 864-point k-mesh for the density of states): 43 s on 16 vCPUs (AMD EPYC).", "Together these used 67 vCPU-minutes."]}}